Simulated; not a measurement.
{"formula": "Bi2Se3", "space_group": "R-3m", "property": "relaxed structure and ground state", "method": {"name": "r²SCAN", "program": "ABINIT 10.8.3", "in_general": "The crystal is relaxed with density functional theory in ABINIT, a plane-wave PAW code, using r²SCAN, a meta-GGA functional, with spin. DFT starts from a learned potential's guess (PET-MAD or PET-OMat) where that lies near the starting structure, and from the starting structure too where the guess goes far. A few collinear magnetic orders are tried wherever a moment survives, and the relaxation keeps the starting symmetry unless such an order lowers it. All this is at 0 K, for perfectly ordered crystals, without zero-point energy, spin–orbit coupling, a Hubbard U or long-range dispersion forces. ABINIT's PAW files are the JTH set, which was made with PBE.", "caveats": ["Spin–orbit coupling, which is left out, may narrow or close this gap. In our tests on 266 insulators with bismuth, pooled over methods from PBE and r²SCAN to hybrids and G₀W₀, it took 0.45 eV off the gap in the median, and up to 1.7."]}, "values": {"volume_Å3_per_atom": 30.24, "density_g_per_cm3": 7.19, "formation_energy_eV_per_atom": -0.432, "band_gap_eV": 0.82, "least_direct_gap_eV": 0.82, "magnetic_order": "none"}, "structure": {"cell": {"a": 4.165, "c": 30.196}, "sites": [["Bi", "6c", 0, 0, 0.3977], ["Se", "3a", 0, 0, 0], ["Se", "6c", 0, 0, 0.2177]], "relaxed_in": "r²SCAN", "starting_structure": "a measured one from the Crystallography Open Database", "before_relaxation": {"space_group": "R-3m", "cell": {"a": 4.143, "c": 28.636}, "sites": [["Bi", "6c", 0, 0, 0.4008], ["Se", "3a", 0, 0, 0], ["Se", "6c", 0, 0, 0.2117]]}}, "measured": ["Measured at an unlisted temperature: a = 4.143 Å and c = 28.636 Å (Nakajima, Journal of Physics and Chemistry of Solids, 1963; COD 9011965). The relaxed volume is 6.6% larger. In the measured cell, the relaxed fractional coordinates put every atom within 0.18 Å of its measured place."], "notes_on_the_results": {"notes": ["Relaxed Bi₂Se₃: space group R-3m, 5 atoms in the primitive cell, 30.24 Å³ per atom, 7.19 g/cm³", "Neighbours: Bi has 6 Se (3 at 2.86 and 3 at 3.09 Å) [BiSe₆ octahedron, angles 85 to 93°]. Se1 has 6 Bi at 3.09 Å. Se2 has 3 Bi at 2.86 Å.", "The strongest bonds, judged by their lengths, form layers, and the shortest contact between those is Se–Se at 3.91 Å.", "Formation energy: −0.432 eV per atom, from rhombohedral Bi (space group R-3m) and trigonal Se (space group P3_121).", "Magnetism: no moments survive from a start with parallel spins.", "Band gap (r²SCAN): 0.82 eV, direct, at Γ. Spin–orbit coupling, which is left out, may narrow or close this gap. In our tests on 266 insulators with bismuth, pooled over methods from PBE and r²SCAN to hybrids and G₀W₀, it took 0.45 eV off the gap in the median, and up to 1.7."]}, "run_times": {"this_calculation": ["ABINIT, r²SCAN single point (5 atoms, 49 k-points, spin-polarised, light settings): 86 s on 16 vCPUs (Intel Xeon).", "The learned potential PET-OMat, finite-difference Hessian to precondition DFT's relaxation, 2 runs (5 atoms): 8 to 10 s each on 4 vCPUs (AMD EPYC).", "ABINIT, r²SCAN relaxation, 2 runs (5 atoms): 5.8 min (100 k-points, 4 steps) and 5.8 min (144 k-points, 3 steps) on 16 vCPUs (Intel Xeon).", "ABINIT, r²SCAN single point with band energies (5 atoms, 144 k-points, bands at 91 k-points): 2.2 min on 16 vCPUs (Intel Xeon).", "Together these used 4.1 vCPU-hours."]}}